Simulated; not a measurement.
{"formula": "ZnMoTeO6", "space_group": "P2_12_12", "property": "band gap under pressure", "method": {"name": "r²SCAN+rVV10, from cells of slightly less and more volume with the shape and atoms relaxed, at 0 K", "program": "dft", "known_error": "In our tests of r²SCAN on nine mostly stiff crystals without moments, the gap's dE/d ln V was on average 1.0 eV from the measured one and its dE/dP 7 meV per GPa, though a soft crystal's error per GPa can be many times that."}, "notes": ["Its molecules, chains or layers are only weakly bound to one another, so the modulus, and any slope per GPa, is rough.", "The slopes leave out spin–orbit coupling, which can change them.", "The remaining notes are on the crystal's structure and ground state.", "In a wide-gap oxide of Ti, V, Nb, Ta, Mo or W, the gap in r²SCAN+rVV10 is typically 0 to 15% below the measured edge of absorption, by our tests."], "values": {"gap_slope_with_pressure_meV_per_GPa": -41.7, "gap_slope_with_log_volume_eV": 2.66, "least_direct_gap_slope_with_log_volume_eV": 2.68, "hydrostatic_bulk_modulus_GPa": 63.8}, "structure": {"cell": {"a": 5.019, "b": 5.241, "c": 8.812}, "sites": [["Zn", "2a", 0, 0, 0.0237], ["Mo", "2b", 0, 0.5, 0.6892], ["Te", "2b", 0, 0.5, 0.2478], ["O", "4c", 0.1523, 0.2845, 0.5722], ["O", "4c", 0.2238, 0.6745, 0.1072], ["O", "4c", 0.2367, 0.1772, 0.2068]], "relaxed_in": "r²SCAN+rVV10", "starting_structure": "a measured one from the Crystallography Open Database"}, "ground_state": {"method": "r²SCAN+rVV10", "program": "dft", "energy_above_hull_meV_per_atom": 13, "band_gap_eV": 3.26, "band_gap_with_spin_orbit_eV": 3.23, "magnetic_order": "none"}, "notes_on_the_results": {"notes": ["With 2% less and more volume (steps of 0.02 in ln V), and the shape and atoms relaxed, the pressure changes by +1.41 and −1.14 GPa, which is a bulk modulus of 63.8 GPa. Each 1% of volume changes a by 0.11%, b by 0.27% and c by 0.62%.", "The r²SCAN+rVV10 gap changes by −57 meV when squeezed and by +50 meV when stretched, so dE/d ln V is 2.66 eV and dE/dP is −41.7 meV per GPa.", "The least direct gap changes by −56 meV when squeezed and by +51 meV when stretched, so its dE/d ln V is 2.68 eV and its dE/dP is −41.9 meV per GPa."]}, "run_times": {"this_property": ["r²SCAN+rVV10 relaxation in a fixed cell, 8 runs (18 atoms, 150 k-points): from 32 s (2 steps) to 96 s (7 steps) on 16 vCPUs, summing to 8.4 min.", "r²SCAN+rVV10 single point with band energies, 3 runs (18 atoms, 48 k-points): from 14 s to 15 s (both of those: bands at 40 k-points) on 16 vCPUs (AMD EPYC), summing to 44 s.", "Together these used 2.4 vCPU-hours."]}}